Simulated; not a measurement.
{"formula": "CrTiSe4", "space_group": "P2/m", "property": "one free layer's structure and bands, and the energy to peel it off the crystal", "method": {"name": "r²SCAN+rVV10", "program": "dft", "known_error": "Layers with moments or a Hubbard U are all but untested against measurement, and in our tests of r²SCAN+rVV10 on others its exfoliation energies lay within the wide scatter of measurements for three crystals and 35% under the one measurement for a fourth, and of gapless layers only graphene has been compared, whose work function it put 0.3 eV too low."}, "notes": ["The layer's values leave out spin–orbit coupling.", "The free layer keeps the order of spins that it has within the crystal, and no other was tried.", "r²SCAN can give a metal moments that the real one lacks, so the layer's may be false, and so may the bands that it has with them.", "The shortest contact between the crystal's layers is Se–Se.", "The layer was relaxed with about 14 Å of vacuum between its images, keeping its symmetry, and wasn't tested for distortions or unstable vibrations. Its cell is converged to about 0.3% by its stress, with any steps made between relaxations in fixed cells.", "The space group and the ground state are the bulk crystal's, as are the sizes of the errors in the later notes, though their warnings about the method hold for the layer too.", "The remaining notes are on the crystal's structure and ground state.", "Without a U, r²SCAN+rVV10 can turn an insulating sulfide or selenide with moments into a metal, as r²SCAN did GaV₄S₈ in our tests, though most such metals had no gap in HSE06 either.", "r²SCAN+rVV10 can give a metal moments that are too large, or that the real one lacks, and can choose the wrong order."], "caution": "Some of these results are doubtful; see the notes after them.", "values": {"exfoliation_energy_meV_per_Å2": 19.7, "exfoliation_energy_meV_per_atom": 69, "exfoliation_energy_from_a_better_stacking_meV_per_Å2": 22.2, "layer_band_gap_eV": 0.0, "layer_states_at_fermi_level_per_eV_per_atom": 0.31, "layer_work_function_eV": 5.93, "layer_magnetic_order": "ferromagnetic", "layer_net_moment_μB_per_formula_unit": 2.42, "layer_thickness_between_outermost_nuclei_Å": 3.11, "layer_strain_when_freed_percent": {"least": -0.5, "greatest": -0.4}, "layer_spacing_in_the_crystal_Å": 6.25, "shortest_contact_between_layers_Å": 3.71}, "structure": {"free_layer": {"layer_group_in_its_standard_setting": "p2/m11", "cell": {"a": 3.502, "b": 5.905, "gamma": 90.0}, "columns": ["element", "x", "y", "height_Å", "moment_within_its_sphere_μB"], "atoms": [["Cr", 0.0, 0.0, 0.0, 2.63], ["Ti", 0.5, 0.5, 0.0, 0.05], ["Se", 0.0, 0.3319, -1.556, -0.09], ["Se", 0.5, 0.8404, -1.524, -0.1], ["Se", 0.5, 0.1596, 1.524, -0.1], ["Se", 0.0, 0.6681, 1.556, -0.09]], "relaxed_in": "r²SCAN+rVV10"}, "bulk_crystal": {"cell": {"a": 5.936, "b": 3.517, "c": 6.569, "beta": 107.88}, "sites": [["Cr", "1a", 0, 0, 0], ["Ti", "1e", 0.5, 0.5, 0], ["Se", "2m", 0.2486, 0, 0.7532], ["Se", "2n", 0.242, 0.5, 0.242]], "relaxed_in": "r²SCAN+rVV10", "starting_structure": "a calculated one from the Alexandria database"}}, "ground_state": {"method": "r²SCAN+rVV10", "program": "dft", "energy_above_hull_meV_per_atom": 35, "magnetic_order": "ferromagnetic"}, "notes_on_the_results": {"notes": ["By an estimate from runs of rigid layers, the crystal would gain 2.4 meV/Å² by sliding its layers to another stacking.", "The remaining notes are on the crystal's structure and ground state.", "Another structure of this formula, one from Alexandria in space group P2/m too but with its atoms arranged differently, lies 10 meV per atom below the crystal."]}, "run_times": {"this_property": ["r²SCAN+rVV10 single point, 11 runs (6 atoms, spin-polarised): from 14 s (160 k-points, cell with vacuum) to 67 s (1,760 k-points) on 16 vCPUs (AMD EPYC), summing to 7.9 min.", "r²SCAN+rVV10 relaxation in a fixed cell, 4 runs (6 atoms, 160 k-points, spin-polarised, cell with vacuum, 4 steps): 17 to 21 s each on 16 vCPUs (AMD EPYC), summing to 78 s.", "r²SCAN+rVV10 single point with band energies (6 atoms, 160 k-points, bands at 183 k-points, spin-polarised, cell with vacuum): 21 s on 16 vCPUs (AMD EPYC).", "Together these used 2.5 vCPU-hours."]}}